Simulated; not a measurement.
{"material": "amorphous HfSiO₄ on InAs", "family": "amorphous insulators on silicon, germanium and other cubic channels", "design": {"channel": "InAs", "host": "Si", "guest": "Hf", "share": 0.5, "nitrogen": 0}, "what": "one cell of amorphous HfSiO₄", "formula": "Hf18O72Si18", "method": "Quenched from the melt with the learned potential PET-MAD, which also gave the vibrations, and relaxed with its cell in r²SCAN (our DFT code). The gap with vibrations is from one snapshot, so its difference from the gap at rest is noisy. A gap is at Γ. It passes over one filled level for every 20 anions, and up to as many empty ones that are spread over fewer than ten atoms. The optical permittivity is from r²SCAN in VASP.", "check_against_measurements": {"summary": "This method failed its check, against internal photoemission from one group on 12 channels and photoemission from seven groups on silicon. Between channels, a change in the insulator's conduction edge over the channel's valence edge was 0.68 eV off (root mean square), where 0.5 was allowed and predicting no change gives 0.70. A change of insulator was 0.69 eV off for electrons, against 0.64, and 0.87 for holes, against 0.92. Without silica, both were about twice as far off as predicting no change. Against internal photoemission, the conduction edges of insulators other than silica lay 0.5 eV too low on silicon, on average, and 0.5 eV too high on germanium. Barriers for holes were 0.7 eV too high on average, and Al₂O₃'s and HfO₂'s on silicon 0.9 to 2.3 eV too high. Nine of the alloy channels weren't compared, SiGe among them. The channel's gap, which the barrier for electrons subtracts, is unchecked, as are the density, the permittivity and the bonds.", "properties": {}}, "caveats": ["By our own rule, a cell is partly crystallised if its cations' strongest Bragg peak is over half a perfect crystal's. Glassy ones have 0.15 to 0.4 of it, and some lie between.", "The hybrid's gaps of these glasses can miss those of real films by about 2 eV either way. Silica's is 9.9 eV against a measured 8.9 (Afanas'ev and Stesmans, 2000)."], "quench_ps": 13.8, "partly_crystallised": false, "density_g_cm3": 5.013, "optical_permittivity_zz": 2.86, "gap_ev": {"r2scan": 5.239, "hse06": 6.382, "dielectric_dependent_pbe0": 8.149, "dielectric_dependent_pbe0_with_vibrations": 8.159}, "cations": {"Hf": {"anions_around": 5.833, "median_bond_angstrom": 2.083}, "Si": {"anions_around": 4.0, "median_bond_angstrom": 1.623}}, "largest_force_left_ev_angstrom": 0.04, "structure_from_learned_potential": {"lattice_angstrom": [[11.715, 0.0, 0.0], [0.0, 11.715, 0.0], [0.0, 0.0, 11.715]], "sites_fractional": [["Si", 0.7747, 0.3859, 0.4431], ["O", 0.7746, 0.3145, 0.5586], ["O", 0.5317, 0.5741, 0.2897], ["Si", 0.1816, 0.4853, 0.1832], ["Hf", 0.7409, 0.853, 0.5303], ["Si", 0.9222, 0.7272, 0.9353], ["O", 0.8564, 0.1499, 0.1984], ["Si", 0.2938, 0.8432, 0.2239], ["Hf", 0.4791, 0.0251, 0.2433], ["O", 0.338, 0.1109, 0.2903], ["Hf", 0.0054, 0.3975, 0.9709], ["O", 0.1216, 0.7389, 0.4556], ["O", 0.5924, 0.8442, 0.6136], ["Hf", 0.2321, 0.2365, 0.2337], ["Hf", 0.7488, 0.1708, 0.638], ["Hf", 0.6015, 0.9195, 0.7609], ["Si", 0.7388, 0.5869, 0.5707], ["O", 0.6465, 0.3878, 0.3824], ["Hf", 0.7117, 0.5058, 0.0413], ["O", 0.3359, 0.2882, 0.108], ["O", 0.8063, 0.5167, 0.4698], ["O", 0.3003, 0.537, 0.1438], ["O", 0.6848, 0.0439, 0.5183], ["Si", 0.571, 0.1146, 0.4767], ["O", 0.8383, 0.3123, 0.3472], ["O", 0.7099, 0.8802, 0.0548], ["Hf", 0.3057, 0.7189, 0.8529], ["O", 0.7917, 0.6892, 0.9684], ["O", 0.3874, 0.7386, 0.25], ["O", 0.383, 0.6517, 0.7195], ["O", 0.1804, 0.6256, 0.9123], ["O", 0.0881, 0.181, 0.1796], ["O", 0.7134, 0.3729, 0.1437], ["O", 0.3997, 0.7131, 0.9885], ["Si", 0.6674, 0.0105, 0.0397], ["O", 0.609, 0.7917, 0.8749], ["O", 0.4367, 0.4359, 0.4438], ["O", 0.1467, 0.6582, 0.703], ["O", 0.8994, 0.0669, 0.8273], ["Hf", 0.4409, 0.6218, 0.1205], ["O", 0.5715, 0.2114, 0.5783], ["O", 0.3693, 0.9326, 0.1506], ["O", 0.2667, 0.8755, 0.7986], ["O", 0.268, 0.076, 0.6451], ["Si", 0.9012, 0.9362, 0.779], ["O", 0.3298, 0.3052, 0.6093], ["O", 0.2101, 0.4037, 0.2975], ["O", 0.4966, 0.906, 0.3518], ["O", 0.0917, 0.585, 0.2089], ["Hf", 0.5954, 0.1916, 0.8886], ["O", 0.4008, 0.6876, 0.4935], ["O", 0.2171, 0.2169, 0.4198], ["Hf", 0.266, 0.0473, 0.4524], ["O", 0.7573, 0.1086, 0.9881], ["O", 0.437, 0.0762, 0.4967], ["Si", 0.6603, 0.4297, 0.7588], ["O", 0.9702, 0.0472, 0.0445], ["O", 0.0675, 0.4566, 0.8245], ["O", 0.7816, 0.9105, 0.7145], ["O", 0.5473, 0.2499, 0.0435], ["O", 0.5026, 0.4674, 0.0625], ["O", 0.0033, 0.7177, 0.044], ["Hf", 0.5197, 0.7362, 0.384], ["O", 0.8788, 0.4874, 0.0208], ["O", 0.4871, 0.3493, 0.2461], ["O", 0.6022, 0.5992, 0.5318], ["O", 0.911, 0.9114, 0.4838], ["O", 0.6971, 0.2932, 0.7735], ["Si", 0.0904, 0.5928, 0.8109], ["Si", 0.6738, 0.7619, 0.9907], ["Si", 0.9805, 0.0025, 0.5682], ["Si", 0.8951, 0.1186, 0.9546], ["O", 0.0049, 0.9327, 0.6871], ["O", 0.0115, 0.9949, 0.2649], ["Hf", 0.2758, 0.3786, 0.4723], ["Si", 0.3125, 0.9488, 0.6914], ["O", 0.9653, 0.6481, 0.8333], ["Hf", 0.7249, 0.24, 0.2437], ["O", 0.5898, 0.1525, 0.3457], ["Hf", 0.046, 0.8691, 0.3725], ["O", 0.9332, 0.2494, 0.9478], ["O", 0.1228, 0.3992, 0.0926], ["O", 0.6811, 0.7818, 0.3933], ["Hf", 0.4494, 0.5484, 0.6006], ["O", 0.7454, 0.5114, 0.6877], ["O", 0.5346, 0.4439, 0.7034], ["Hf", 0.236, 0.7049, 0.5642], ["O", 0.6527, 0.0861, 0.7566], ["O", 0.6289, 0.0598, 0.1612], ["O", 0.0974, 0.0115, 0.4933], ["O", 0.9798, 0.7657, 0.2599], ["O", 0.4426, 0.9898, 0.7247], ["O", 0.6622, 0.4678, 0.8914], ["O", 0.9181, 0.8567, 0.8892], ["Si", 0.5286, 0.4433, 0.3385], ["O", 0.4513, 0.2208, 0.8194], ["O", 0.5692, 0.0212, 0.9434], ["O", 0.2632, 0.5261, 0.5508], ["Si", 0.4643, 0.3403, 0.1065], ["Si", 0.9809, 0.0925, 0.1776], ["Hf", 0.4175, 0.1755, 0.664], ["O", 0.9043, 0.1122, 0.5948], ["O", 0.2345, 0.9085, 0.3368], ["O", 0.1842, 0.7863, 0.1592], ["O", 0.6179, 0.6649, 0.0756], ["O", 0.2899, 0.8774, 0.5744], ["O", 0.7995, 0.7064, 0.5887], ["Si", 0.064, 0.7136, 0.1669]]}, "structure_after_r2scan": {"lattice_angstrom": [[11.453, -0.034, 0.007], [-0.034, 11.771, 0.268], [0.007, 0.268, 11.971]], "sites_fractional": [["Si", 0.7845, 0.3942, 0.4454], ["O", 0.7853, 0.317, 0.5576], ["O", 0.5334, 0.5738, 0.288], ["Si", 0.1749, 0.4856, 0.1876], ["Hf", 0.7355, 0.8553, 0.5351], ["Si", 0.9264, 0.7263, 0.9352], ["O", 0.8521, 0.166, 0.196], ["Si", 0.2907, 0.8444, 0.223], ["Hf", 0.4778, 0.0234, 0.247], ["O", 0.3344, 0.1082, 0.2916], ["Hf", 0.0071, 0.3928, 0.9736], ["O", 0.1113, 0.738, 0.4643], ["O", 0.5904, 0.8457, 0.6241], ["Hf", 0.2291, 0.2383, 0.2401], ["Hf", 0.7517, 0.1733, 0.6389], ["Hf", 0.6025, 0.9224, 0.7625], ["Si", 0.7412, 0.5876, 0.5703], ["O", 0.6527, 0.391, 0.3859], ["Hf", 0.7101, 0.5104, 0.032], ["O", 0.3389, 0.2928, 0.119], ["O", 0.8126, 0.5241, 0.4717], ["O", 0.2968, 0.538, 0.1477], ["O", 0.6888, 0.046, 0.5225], ["Si", 0.5763, 0.1181, 0.4744], ["O", 0.8519, 0.3299, 0.3488], ["O", 0.7153, 0.8787, 0.0441], ["Hf", 0.3128, 0.7107, 0.8465], ["O", 0.7906, 0.6881, 0.9619], ["O", 0.3879, 0.7393, 0.2461], ["O", 0.3875, 0.6425, 0.7153], ["O", 0.1846, 0.6197, 0.9115], ["O", 0.088, 0.175, 0.1828], ["O", 0.7169, 0.3868, 0.1463], ["O", 0.3989, 0.7113, 0.9855], ["Si", 0.6629, 0.0061, 0.0366], ["O", 0.6036, 0.7921, 0.8752], ["O", 0.4331, 0.4318, 0.4363], ["O", 0.1496, 0.6527, 0.7048], ["O", 0.9066, 0.0672, 0.8324], ["Hf", 0.4388, 0.6241, 0.1209], ["O", 0.5759, 0.2152, 0.5697], ["O", 0.3673, 0.9384, 0.1527], ["O", 0.2649, 0.8648, 0.7889], ["O", 0.2666, 0.0725, 0.6371], ["Si", 0.9079, 0.9407, 0.7811], ["O", 0.333, 0.3044, 0.606], ["O", 0.2039, 0.403, 0.3011], ["O", 0.4811, 0.902, 0.3567], ["O", 0.0852, 0.5848, 0.213], ["Hf", 0.5901, 0.1915, 0.8875], ["O", 0.3988, 0.6849, 0.4912], ["O", 0.2217, 0.2151, 0.4203], ["Hf", 0.2694, 0.0405, 0.4497], ["O", 0.7538, 0.1066, 0.9847], ["O", 0.4415, 0.0761, 0.4959], ["Si", 0.6631, 0.4277, 0.7588], ["O", 0.9634, 0.046, 0.0539], ["O", 0.0683, 0.4536, 0.828], ["O", 0.7844, 0.917, 0.7198], ["O", 0.5489, 0.2559, 0.0383], ["O", 0.5041, 0.4725, 0.0638], ["O", 0.0004, 0.7157, 0.0476], ["Hf", 0.517, 0.7318, 0.3805], ["O", 0.8802, 0.4861, 0.011], ["O", 0.5039, 0.3478, 0.2445], ["O", 0.6022, 0.5957, 0.5299], ["O", 0.9086, 0.9115, 0.4923], ["O", 0.7009, 0.2923, 0.7738], ["Si", 0.0922, 0.5891, 0.8136], ["Si", 0.6736, 0.7628, 0.9874], ["Si", 0.9825, 0.0027, 0.5675], ["Si", 0.8952, 0.1163, 0.9561], ["O", 0.0116, 0.9381, 0.6885], ["O", 0.9873, 0.997, 0.2739], ["Hf", 0.2687, 0.3773, 0.4727], ["Si", 0.3105, 0.9449, 0.6849], ["O", 0.9686, 0.6493, 0.8373], ["Hf", 0.731, 0.261, 0.2541], ["O", 0.5985, 0.1516, 0.3433], ["Hf", 0.0381, 0.868, 0.3744], ["O", 0.9352, 0.2465, 0.9483], ["O", 0.118, 0.3997, 0.1008], ["O", 0.6762, 0.791, 0.4002], ["Hf", 0.4463, 0.5404, 0.5993], ["O", 0.7507, 0.5085, 0.6853], ["O", 0.535, 0.4384, 0.7026], ["Hf", 0.2338, 0.7017, 0.5641], ["O", 0.646, 0.0913, 0.7542], ["O", 0.6231, 0.0404, 0.1571], ["O", 0.0977, 0.0101, 0.4876], ["O", 0.9801, 0.7683, 0.2602], ["O", 0.4403, 0.9886, 0.7228], ["O", 0.6611, 0.4656, 0.887], ["O", 0.9273, 0.8565, 0.8885], ["Si", 0.5309, 0.4423, 0.3368], ["O", 0.4454, 0.2159, 0.8131], ["O", 0.5632, 0.0211, 0.9415], ["O", 0.2599, 0.5233, 0.5491], ["Si", 0.4708, 0.3427, 0.1083], ["Si", 0.9721, 0.0948, 0.1809], ["Hf", 0.4206, 0.1717, 0.6604], ["O", 0.9079, 0.1127, 0.5933], ["O", 0.2254, 0.9027, 0.3325], ["O", 0.1846, 0.7859, 0.1557], ["O", 0.6184, 0.6664, 0.0751], ["O", 0.2912, 0.8768, 0.5701], ["O", 0.7986, 0.708, 0.5903], ["Si", 0.0614, 0.7148, 0.1686]]}, "run_times": ["r²SCAN and HSE06 on the channel's crystal in our DFT code (8 atoms): 52 s on 16 vCPUs (AMD EPYC).", "melt, quench and vibrations of the glass with PET-MAD, 6 runs (108 atoms): 848 to 2,033 s each on 4 vCPUs (AMD EPYC, Intel Xeon).", "r²SCAN relaxation of the glass in our DFT code, 6 runs (108 atoms): 125 to 521 s each on 16 vCPUs (AMD EPYC, Intel Xeon).", "levels of the glass in our DFT code, once with HSE06 and twice with dielectric-dependent PBE0, 6 runs (108 atoms): 339 to 556 s each on 16 vCPUs (AMD EPYC).", "melt and quench of the insulator on the channel with PET-MAD, 10 runs (262 atoms): 692 to 3,668 s each on 16 vCPUs (AMD EPYC, Intel Xeon).", "r²SCAN relaxation of the stack in our DFT code, 10 runs (262 atoms): 321 to 1,070 s each on 16 vCPUs (AMD EPYC, Intel Xeon)."]}